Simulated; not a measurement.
{"formula": "LaI3", "space_group": "Cmcm", "property": "surface energy and band edges", "of": {"face": "(0 2 1)", "termination": "I, with La at 1.89 Å beneath it as cut"}, "method": {"name": "r²SCAN+rVV10 on a slab, with HSE06 for the band edges that are marked so", "program": "dft", "known_error": "In our tests on ten faces, ionisation energies were on average 0.4 eV off in HSE06 and 0.8 in r²SCAN, and up to 1.1 and 1.7 too low (MgO), and seven faces' affinities 0.3 and 0.4 eV off on average, and up to 0.9 and 1.2; the surface energy is untested."}, "notes": ["Layers, chains or molecules can stay where the learned potential left them, with forces under the limit, so the outer atoms' moves are unsure.", "The cut isn't flat, but goes round some atoms.", "The cut breaks 3.7 La–I (3.46 Å) bonds per nm², for the two new faces together.", "The slab is bare and stoichiometric. A learned potential (PET-OMat) chose its cut and starting positions, from which r²SCAN+rVV10 relaxed it, with its middle held. A reconstruction may have been missed.", "The remaining notes are on the crystal's structure and ground state.", "The gap of a halide in r²SCAN+rVV10 is typically 25 to 35% too narrow, by our tests.", "With spin–orbit coupling a gap in r²SCAN+rVV10 is usually too narrow, so it needn't be nearer the real one than the gap without."], "structure": {"cell": {"a": 4.43, "b": 14.004, "c": 10.072}, "sites": [["La", "4c", 0, 0.243, 0.25], ["I", "4c", 0, 0.5789, 0.25], ["I", "8f", 0, 0.144, 0.5645]], "relaxed_in": "r²SCAN+rVV10", "starting_structure": "a calculated one from the Materials Project", "slab": {"atoms": 32, "thickness_A": 23.0, "surface_cell": {"a": 4.43, "b": 12.47, "gamma": 79.8}}}, "values": {"surface_energy_J_per_m2": 0.19, "ionisation_energy_eV": 6.33, "electron_affinity_eV": 4.17, "ionisation_energy_hse06_eV": 6.65, "electron_affinity_hse06_eV": 4.0, "gap_at_face_eV": 2.16, "tensile_surface_stress_averaged_over_directions_N_per_m": 0.3, "outer_atoms_move_out_from_slab_middle_A": {"I": -0.04}}, "ground_state": {"method": "r²SCAN+rVV10", "program": "dft", "energy_above_hull_meV_per_atom": 0, "magnetic_order": "none"}, "notes_on_the_results": {"notes": ["The values leave out spin–orbit coupling, which takes the crystal's gap from 2.16 to 1.94 eV, and can move both band edges."]}, "run_times": {"this_property": ["The learned potential PET-OMat, first guess at the structure, which DFT may not use (8 atoms): 10 s on 4 vCPUs (AMD EPYC).", "The learned potential PET-OMat, screening and relaxations of candidate slabs, 3 runs (at most 128 atoms): from 30 s (1 face) to 2.9 min (13 faces) on 16 vCPUs (AMD EPYC), summing to 4.7 min.", "r²SCAN+rVV10 relaxation in a fixed cell, 6 runs (cell with vacuum): from 12 s (16 atoms, 16 k-points, 4 steps) to 35 s (32 atoms, 8 k-points, 4 steps) on 16 vCPUs (AMD EPYC), summing to 2.0 min.", "r²SCAN+rVV10 single point, 9 runs: from 7 s (8 atoms, 45 k-points) to 35 s (24 atoms, 10 k-points, cell with vacuum) on 4 vCPUs (AMD EPYC), summing to 2.7 min.", "r²SCAN+rVV10 single point, 3 runs (cell with vacuum): from 12 s (24 atoms, 15 k-points) to 35 s (32 atoms, 10 k-points) on 16 vCPUs, summing to 67 s.", "r²SCAN+rVV10 single point with band energies, 3 runs (cell with vacuum): from 29 s (24 atoms, 15 k-points, bands at 32 k-points) to 56 s (32 atoms, 10 k-points, bands at 24 k-points) on 16 vCPUs (AMD EPYC), summing to 2.0 min.", "r²SCAN+rVV10 single point with band energies, 2 runs (8 atoms, bands at 1 k-point): 7 s (45 k-points) and 7 s (24 k-points) on 4 vCPUs (AMD EPYC).", "HSE06 single point with band energies (8 atoms, 45 k-points, bands at 1 k-point): 27 s on 16 vCPUs (AMD EPYC).", "HSE06 single point, 3 runs (cell with vacuum): from 30 s (16 atoms, 6 k-points) to 45 s (24 atoms, 3 k-points) on 16 vCPUs (AMD EPYC), summing to 1.9 min.", "Together these used 3.4 vCPU-hours.", "These runs were for 3 cuts of its faces together."]}}